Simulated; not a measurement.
{"formula": "Sc2CF2", "space_group": "P-3m1", "property": "self-trapping of a carrier as a small polaron", "of": {"carrier": "hole"}, "method": {"name": "r²SCAN+rVV10 supercell at one k-point, searched from several distortions in PBEsol, with the carrier's self-interaction avoided by taking its energy from an orbital of the distorted, neutral cell and its forces from a run with a twentieth of it, and corrected for the cell's size", "program": "VASP 6.6.1, with our DFT code for the permittivities, and pydefect 0.10.1 for the correction", "known_error": "In 34 cases in oxides and halides, of which only three were free holes, it agreed with measurement on whether a carrier traps itself."}, "notes": ["The remaining notes are on the crystal's structure and ground state.", "The gap in r²SCAN+rVV10 is typically 20 to 30% too narrow, by our tests."], "values": {"trapping_energy_eV": null}, "structure": {"cell": {"a": 3.302, "c": 6.435}, "sites": [["Sc", "2d", "1/3", "2/3", 0.1954], ["C", "1a", 0, 0, 0], ["F", "2d", "1/3", "2/3", 0.6367]], "relaxed_in": "r²SCAN+rVV10", "starting_structure": "a calculated one from the Open Quantum Materials Database"}, "ground_state": {"method": "r²SCAN+rVV10", "program": "our DFT code", "energy_above_hull_meV_per_atom": 0, "magnetic_order": "none"}, "notes_on_the_results": {"notes": ["The supercell has 90 atoms, and its images lie 9.9 Å apart. In that cell, at one mean-value k-point, away from Γ, VASP relaxed six starting distortions with PBEsol, and then with r²SCAN+rVV10 the lowest that stayed localised. In r²SCAN+rVV10, at that k-point, the undistorted cell's highest filled orbital is 51% on Sc, 42% on C and 7% on F, counting only what lies within spheres about the atoms. The hole's level is the energy of the highest filled orbital of the distorted, neutral cell.", "Self-trapping energy: not settled, since from one starting structure its level reached the other band edge, which a semilocal gap puts too near, and the method can't follow it there. Another starting structure left the hole on and around one C (one with 6 Sc neighbours), where it gains 0.11 eV over a free one at the valence-band top, so by this method the trapping energy is at least that.", "In that state its level lies 0.81 eV above the valence-band top. In this small cell the hole is on the verge of spreading out, so these numbers are for the lowest-energy structure in which it stayed localised. The true polaron may be a little wider, with a slightly different energy, and its level's depth is less certain than usual. These numbers, and the structure below, are only for information and may be wrong.", "15% of its orbital is on one C, with 14% in all on two Sc and 13% in all on two more C nearby. The first C's 6 bonds to Sc, of 2.29 Å, lengthen by between 0.04 and 0.08 Å.", "These energies already include pydefect's correction for the cell's small size, mostly for the ions' polarisation beyond it. It lowers the hole's energy by 0.19 eV and deepens its level by 0.40 eV, but those parts depend on the supercell. The correction uses a high-frequency permittivity of 3.6 to 8.1 by axis, and a static permittivity of 10 to 31 by axis."]}, "run_times": {"this_property": ["Our DFT code, r²SCAN single point, 2 runs (5 atoms): 3 s (726 k-points) and 4 s (196 k-points) on 4 vCPUs (AMD EPYC).", "Our DFT code, r²SCAN single point with band energies, 2 runs (5 atoms, 196 k-points): 3 s (bands at 132 k-points) and 4 s (bands at 22 k-points) on 4 vCPUs (AMD EPYC).", "Our DFT code, r²SCAN DFPT Γ-point phonons, permittivity and Born charges with their ground state (5 atoms, 288 k-points, further k-points of its own for the field's response): 47 s on 4 vCPUs (Intel Xeon).", "pydefect, finite-size charge corrections, 2 runs: 3 to 5 s each on 4 vCPUs (Intel Xeon)."]}}